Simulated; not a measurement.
{"material": "amorphous SiO₂/largely crystalline HfO₂ with an oxide layer of 50% Dy and 50% Nd", "family": "dipole layers between amorphous silica and largely crystalline hafnia", "design": {"dopant": "Dy", "codopant": "Nd", "share": 50}, "added_cations_1e14_per_cm2": {"Dy": 3.63, "Nd": 3.63}, "method": "Learned potentials made this structure. NEP89 quenched the two films, and PET-MAD relaxed them, and then, with every mass set to 25 u, melted the middle of the stack at 5000 K, held it at 3200 K for 4.5 ps, cooled it to 1400 K in 9 ps and then to 100 K, and relaxed it. r²SCAN in our DFT code at 500 eV (PAW, Γ point, dipole correction) then relaxed it for up to 12 steps, towards 0.12 eV/Å. Atoms tagged 0 stayed where the potentials put them, and those tagged 2 moved as one body. The undoped stacks' and crystalline oxides' values were calculated beforehand in our DFT code, with the same PAW files. A threshold shift is the vacuum step of a blank, which is the same stack with a layer of HfO₂, less this stack's. The learned potential is poor for open 4f shells, so it melted Y in place of Dy, and only the DFT relaxation tells the two apart. There Dy is trivalent, with its 4f electrons held in the core, so their levels are left out of the gap. The learned potential is poor for open 4f shells, so it melted La in place of Nd, and only the DFT relaxation tells the two apart. There Nd is trivalent, with its 4f electrons held in the core, so their levels are left out of the gap.", "check_against_measurements": "This method missed its check: for six elements, differences between mean shifts were 0.32 V off, where 0.25 was allowed and predicting no change gives 0.44. That supports a large change's direction, and not its size. The other quantities are unchecked. Measured with Dy alone, in other stacks: about −0.25 V from a 1 nm cap, of which an unknown share reached the interface (Van Elshocht et al., Journal of Vacuum Science and Technology B 27, 209, 2009). No measured shift was compared for Nd.", "limits": "There is no silicon channel, gate metal or fixed charge, and the layer was put at the interface by hand. The potentials have no explicit long-range electrostatics. PET-MAD's energies favour large dipoles more than r²SCAN's do, so it probably exaggerates differences between layers. The slab's free faces can set its gap. The melt's height is fixed by an assumed volume for each oxide, which the added thickness mostly repeats.", "note": "This is one small glass. Its step scatters from glass to glass by 0.6 to 1.2 V, depending on the layer, so only the mean of many is a prediction. A state's shares are as our DFT code divides it among the atoms, and another division would give other shares.", "caution": "Some of these results are doubtful; see the notes after them.", "zero_of_the_shifts": "The blank only adds HfO₂ to HfO₂, which should shift nothing, yet its vacuum step lies 0.26 ± 0.05 V from that of the stack with no layer, for an unknown cause. So the zero of these shifts is unsure by about that much, and those from the blank were mostly more negative than the measured ones.", "threshold_shift_of_all_cells_V": {"mean": -0.592, "standard_error": 0.069, "cells": 128, "mean_from_the_stack_with_no_layer": -0.327}, "r2SCAN": {"vacuum_step_hafnia_less_silica_eV": -0.739, "slab_gap_eV": 4.435, "highest_filled_state_shares": {"Si": 0.0, "O": 0.95, "Hf": 0.05, "Nd": 0.0, "Dy": 0.0}, "lowest_empty_state_shares": {"Si": 0.0, "O": 0.39, "Hf": 0.61, "Nd": 0.0, "Dy": 0.0}, "threshold_shift_V": -1.403, "largest_force_left_eV_per_angstrom": 0.072, "dopants": {"Dy": {"effective_coordination_number": 5.87, "oxygen_bond_angstrom": 2.313, "share_of_its_oxygens_on_Si": 0.45, "share_of_its_oxygens_on_Hf": 0.6}, "Nd": {"effective_coordination_number": 5.68, "oxygen_bond_angstrom": 2.39, "share_of_its_oxygens_on_Si": 0.63, "share_of_its_oxygens_on_Hf": 0.42}}, "Si_O_Si_bridges": 40, "oxygens_on_one_Si": 16, "O_O_bonds": 0}, "structure_from_the_learned_potentials": {"cell_angstrom": [10.5, 10.5, 29.0], "elements": "Si Si O O O Si O Si Si O O Si O O Si O O O O O O Si O O Si Si Si Si O O O Si O O O O Si O Si O O O O O Si O O O Si O O Si O Si O O Si O O O Si O Si O O O O O Si O Si O Hf O Hf O O O O O O O O O Hf Hf Hf Hf O O O O O O O Hf Hf Hf O O O O O Hf Hf O O O O Hf O Hf O O O Hf O Hf Hf O Hf O O Hf O O O O Hf Hf Hf O Hf O O O O O Hf O Hf O O O O O O O O Nd Nd O Nd Nd O Dy O O Dy Dy O O O Dy", "tags": "11010011101110000100101101000010011000100000001101111100010111110011101111111111112121212122211211222122222122221212212212121221212111212111122211111111111111111111", "positions_angstrom": [[8.549, 10.226, 12.864], [5.8, 7.572, 9.402], [6.332, 1.3, 5.069], [8.835, 3.649, 13.576], [5.314, 8.679, 8.276], [4.929, 1.329, 5.923], [7.968, 1.178, 13.306], [8.054, 2.824, 10.067], [0.589, 0.13, 11.283], [9.841, 3.925, 6.796], [7.104, 3.035, 11.391], [7.397, 7.794, 14.728], [1.053, 4.103, 11.504], [1.359, 10.039, 5.316], [8.41, 9.022, 7.263], [3.289, 8.158, 5.496], [5.456, 6.79, 6.292], [9.453, 2.901, 10.842], [3.045, 9.826, 7.509], [9.927, 9.384, 6.834], [4.531, 6.566, 9.858], [8.284, 3.799, 7.258], [1.149, 1.636, 11.133], [1.936, 9.764, 11.369], [10.483, 0.13, 5.961], [1.911, 6.926, 13.781], [7.74, 1.018, 5.843], [6.879, 6.454, 6.987], [4.402, 2.863, 6.003], [0.426, 1.409, 6.831], [10.133, 10.398, 10.014], [3.821, 6.833, 6.275], [3.861, 0.31, 5.232], [2.488, 7.377, 16.705], [8.565, 7.078, 15.583], [8.003, 7.577, 6.658], [0.567, 2.962, 7.222], [3.082, 6.84, 7.753], [0.505, 2.953, 10.474], [7.867, 2.301, 6.83], [8.279, 9.181, 8.855], [9.19, 0.723, 5.09], [6.716, 6.516, 8.606], [3.444, 5.372, 5.648], [4.472, 10.071, 8.282], [1.948, 3.514, 6.648], [5.035, 10.32, 17.274], [4.14, 10.414, 9.877], [2.856, 9.693, 5.878], [1.907, 6.647, 12.164], [4.114, 1.096, 15.236], [3.465, 5.807, 8.905], [6.308, 8.037, 10.799], [3.824, 0.772, 16.786], [8.104, 3.951, 8.85], [0.556, 2.949, 8.84], [3.469, 4.04, 6.598], [6.017, 8.007, 15.663], [7.447, 10.14, 6.625], [6.979, 6.717, 13.609], [7.627, 2.77, 12.951], [4.109, 9.092, 12.391], [2.243, 5.209, 11.462], [3.604, 4.719, 12.161], [3.98, 4.497, 8.103], [5.157, 0.792, 7.456], [2.243, 5.453, 9.856], [7.883, 1.29, 9.51], [3.558, 10.272, 11.42], [7.414, 4.981, 6.562], [8.514, 10.339, 9.935], [3.508, 1.038, 12.44], [7.689, 6.351, 19.859], [9.511, 5.368, 19.945], [5.892, 3.844, 18.476], [4.418, 5.212, 17.914], [7.676, 10.168, 17.962], [5.922, 5.301, 20.022], [6.372, 3.034, 13.934], [0.578, 7.818, 18.342], [0.727, 2.413, 17.907], [9.71, 2.689, 20.057], [2.425, 9.534, 23.922], [5.964, 7.788, 20.286], [2.423, 2.85, 22.397], [0.236, 0.695, 16.601], [5.922, 8.098, 22.402], [9.237, 8.97, 18.429], [4.173, 6.695, 21.916], [5.523, 10.358, 19.968], [9.424, 9.53, 23.927], [7.672, 9.217, 22.11], [2.422, 1.473, 23.869], [9.349, 7.964, 20.259], [1.307, 8.34, 14.279], [4.175, 0.184, 23.494], [2.422, 8.766, 18.307], [9.634, 3.967, 18.379], [2.423, 6.724, 23.872], [0.673, 9.217, 22.107], [0.676, 6.696, 21.916], [3.48, 6.907, 14.289], [0.673, 3.967, 22.104], [5.923, 2.85, 22.397], [7.674, 0.183, 23.495], [2.421, 4.282, 23.923], [7.672, 6.697, 21.916], [2.544, 5.335, 19.833], [4.172, 1.446, 21.913], [7.674, 5.433, 23.496], [0.676, 1.445, 21.911], [9.423, 2.849, 22.396], [0.684, 5.213, 18.093], [5.924, 4.278, 23.926], [4.362, 7.874, 18.237], [4.173, 5.434, 23.498], [7.674, 1.445, 21.912], [6.063, 9.097, 18.633], [0.674, 5.433, 23.495], [9.424, 6.72, 23.87], [0.798, 1.466, 19.814], [4.174, 3.968, 22.109], [2.468, 7.85, 20.165], [9.423, 8.099, 22.401], [2.529, 0.019, 19.448], [4.176, 9.22, 22.106], [9.423, 1.469, 23.865], [7.704, 4.724, 18.303], [2.424, 8.1, 22.4], [4.154, 1.218, 19.875], [0.674, 0.184, 23.493], [7.621, 7.615, 18.309], [4.249, 6.428, 19.812], [9.599, 4.399, 16.317], [5.923, 9.528, 23.931], [1.079, 1.276, 14.857], [9.424, 4.28, 23.924], [2.456, 2.58, 20.218], [4.379, 6.765, 16.165], [5.598, 2.675, 20.026], [0.797, 6.39, 19.829], [5.924, 1.468, 23.864], [7.674, 3.968, 22.107], [5.92, 6.719, 23.872], [7.96, 9.937, 11.396], [6.464, 2.863, 16.84], [7.954, 9.247, 14.046], [3.837, 2.032, 17.849], [2.43, 10.354, 16.779], [4.033, 3.34, 14.123], [7.481, 4.756, 15.373], [9.141, 1.67, 16.136], [5.042, 6.958, 12.36], [7.04, 0.88, 15.946], [10.182, 10.331, 12.641], [0.246, 7.103, 16.104], [5.132, 5.143, 15.356], [0.969, 5.77, 14.448], [0.313, 3.536, 14.795], [2.52, 10.297, 14.09], [10.046, 9.286, 16.508], [2.382, 3.733, 15.709], [10.457, 0.032, 18.721], [2.477, 3.925, 17.894]]}, "structure_after_r2SCAN": {"cell_angstrom": [10.5, 10.5, 29.0], "elements": "Si Si O O O Si O Si Si O O Si O O Si O O O O O O Si O O Si Si Si Si O O O Si O O O O Si O Si O O O O O Si O O O Si O O Si O Si O O Si O O O Si O Si O O O O O Si O Si O Hf O Hf O O O O O O O O O Hf Hf Hf Hf O O O O O O O Hf Hf Hf O O O O O Hf Hf O O O O Hf O Hf O O O Hf O Hf Hf O Hf O O Hf O O O O Hf Hf Hf O Hf O O O O O Hf O Hf O O O O O O O O Nd Nd O Nd Nd O Dy O O Dy Dy O O O Dy", "tags": "11010011101110000100101101000010011000100000001101111100010111110011101111111111112121212122211211222122222122221212212212121221212111212111122211111111111111111111", "positions_angstrom": [[8.601, 10.347, 12.808], [5.808, 7.581, 9.4], [6.332, 1.3, 5.069], [8.835, 3.867, 13.413], [5.314, 8.679, 8.276], [4.929, 1.329, 5.923], [8.065, 1.324, 13.224], [8.078, 2.823, 10.038], [0.638, 0.169, 11.224], [9.841, 3.925, 6.796], [7.096, 3.073, 11.316], [7.419, 7.955, 14.614], [1.05, 4.16, 11.518], [1.359, 10.039, 5.316], [8.41, 9.022, 7.263], [3.289, 8.158, 5.496], [5.456, 6.79, 6.292], [9.466, 2.903, 10.839], [3.045, 9.826, 7.509], [9.927, 9.384, 6.834], [4.531, 6.575, 9.864], [8.284, 3.799, 7.258], [1.185, 1.682, 11.099], [1.989, 9.818, 11.321], [10.483, 0.13, 5.961], [1.922, 7.128, 13.604], [7.74, 1.018, 5.843], [6.879, 6.454, 6.987], [4.402, 2.863, 6.003], [0.426, 1.409, 6.831], [10.18, 10.412, 9.96], [3.821, 6.833, 6.275], [3.861, 0.31, 5.232], [2.529, 7.584, 16.515], [8.588, 7.235, 15.457], [8.003, 7.577, 6.658], [0.567, 2.962, 7.222], [3.082, 6.84, 7.753], [0.519, 2.996, 10.472], [7.867, 2.301, 6.83], [8.279, 9.181, 8.855], [9.19, 0.723, 5.09], [6.716, 6.516, 8.606], [3.444, 5.372, 5.648], [4.472, 10.071, 8.282], [1.948, 3.514, 6.648], [5.142, 10.589, 16.94], [4.176, 10.463, 9.841], [2.856, 9.693, 5.878], [1.914, 6.785, 11.996], [4.166, 1.393, 14.996], [3.474, 5.81, 8.902], [6.326, 8.079, 10.773], [3.902, 1.038, 16.539], [8.104, 3.951, 8.85], [0.556, 2.949, 8.84], [3.469, 4.04, 6.598], [6.042, 8.168, 15.535], [7.447, 10.14, 6.625], [7.025, 6.884, 13.478], [7.67, 2.894, 12.86], [4.169, 9.156, 12.349], [2.224, 5.295, 11.412], [3.604, 4.848, 12.105], [3.98, 4.497, 8.103], [5.157, 0.792, 7.456], [2.22, 5.436, 9.798], [7.938, 1.303, 9.454], [3.617, 10.323, 11.378], [7.414, 4.981, 6.562], [8.558, 10.357, 9.901], [3.561, 1.129, 12.326], [7.769, 6.661, 19.604], [9.588, 5.677, 19.692], [5.98, 4.142, 18.243], [4.492, 5.48, 17.661], [7.734, 10.45, 17.625], [6.0, 5.604, 19.778], [6.438, 3.125, 13.876], [0.652, 8.141, 18.12], [0.794, 2.704, 17.655], [9.792, 3.009, 19.81], [2.513, 9.86, 23.651], [6.047, 8.1, 20.01], [2.511, 3.176, 22.125], [0.25, 0.985, 16.383], [6.01, 8.425, 22.131], [9.303, 9.274, 18.158], [4.261, 7.021, 21.645], [5.568, 10.646, 19.632], [9.513, 9.856, 23.656], [7.761, 9.543, 21.838], [2.51, 1.8, 23.598], [9.428, 8.267, 19.998], [1.333, 8.536, 14.108], [4.263, 0.51, 23.223], [2.498, 9.036, 18.048], [9.694, 4.268, 18.136], [2.512, 7.05, 23.6], [0.762, 9.543, 21.835], [0.764, 7.022, 21.644], [3.48, 7.075, 14.119], [0.761, 4.293, 21.832], [6.011, 3.177, 22.125], [7.762, 0.509, 23.224], [2.509, 4.608, 23.652], [7.76, 7.023, 21.645], [2.62, 5.659, 19.574], [4.26, 1.772, 21.641], [7.762, 5.76, 23.224], [0.764, 1.771, 21.64], [9.512, 3.176, 22.125], [0.748, 5.529, 17.834], [6.013, 4.604, 23.654], [4.432, 8.151, 17.969], [4.261, 5.76, 23.226], [7.763, 1.772, 21.641], [6.139, 9.372, 18.314], [0.762, 5.759, 23.223], [9.512, 7.047, 23.598], [0.871, 1.767, 19.555], [4.262, 4.294, 21.837], [2.566, 8.165, 19.912], [9.512, 8.426, 22.129], [2.57, 0.332, 19.164], [4.265, 9.546, 21.834], [9.512, 1.796, 23.594], [7.776, 5.043, 18.049], [2.513, 8.426, 22.128], [4.217, 1.514, 19.62], [0.762, 0.51, 23.221], [7.706, 7.914, 18.056], [4.334, 6.734, 19.565], [9.67, 4.648, 16.091], [6.011, 9.854, 23.659], [1.12, 1.539, 14.649], [9.512, 4.606, 23.652], [2.532, 2.906, 19.935], [4.406, 6.937, 15.974], [5.673, 2.967, 19.775], [0.864, 6.703, 19.574], [6.013, 1.794, 23.592], [7.762, 4.294, 21.835], [6.009, 7.045, 23.6], [7.996, 10.0, 11.365], [6.566, 3.158, 16.631], [7.96, 9.431, 14.004], [3.911, 2.291, 17.601], [2.527, 10.595, 16.512], [4.113, 3.556, 14.017], [7.56, 4.95, 15.155], [9.181, 1.946, 15.899], [5.05, 7.034, 12.32], [7.062, 1.185, 15.697], [10.226, 10.411, 12.583], [0.279, 7.28, 15.939], [5.2, 5.356, 15.081], [0.972, 5.979, 14.261], [0.38, 3.773, 14.574], [2.525, 10.51, 13.981], [10.142, 9.548, 16.273], [2.443, 3.996, 15.513], [10.432, 0.371, 18.5], [2.534, 4.199, 17.694]]}, "notes_on_the_results": {"known_limit": "Where our DFT code holds a lanthanide's 4f shell in the core, it uses pslibrary's PAW files with an added f projector. That projector was set by agreement with VASP, so a repeat in VASP isn't wholly independent. "}, "run_times": ["melt and quench of 2 cells with the learned potential PET-MAD, 64 runs (164 atoms): 3,372 to 6,911 s each on 4 vCPUs (AMD EPYC).", "r²SCAN relaxation in our DFT code, 128 runs (164 atoms): 130 to 1,704 s each on 16 vCPUs (AMD EPYC, Intel Xeon).", "HSE06 single point in our DFT code, 4 runs (164 atoms): 450 to 790 s each on 16 vCPUs (AMD EPYC)."]}